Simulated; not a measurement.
{"formula": "Rb3La3NpO8", "space_group": "R-3m", "property": "refractive index and optical absorption", "method": {"name": "r²SCAN by independent particles, moved to HSE06's gap, without excitons, local fields, phonons or spin–orbit coupling", "program": "dft", "known_error": "We have no test on magnets, and in our tests on 54 other crystals with direct gaps over 1.2 eV, it missed the refractive index measured below the gap by 3% on average."}, "notes": ["Spin–orbit coupling, which is left out, splits a partly filled f shell, and may change the gap and this spectrum markedly.", "The onsets share the error of HSE06's gap. We have no test on such magnets, and in our tests on four magnetic dioxides of actinides HSE06 missed the measured gap by 0.3 eV on average.", "Coordinates of k are in the reciprocal axes of the conventional cell.", "The remaining notes are on the crystal's structure and ground state.", "A partly filled 5f shell has several states in r²SCAN, and a calculation can end in one that is up to 0.1 eV per atom above the lowest, with another gap and another ranking of the magnetic orders.", "The ground state's moments on neptunium are the spins alone, without the orbital moments that spin–orbit coupling brings. The real moments on neptunium, and their order, may be quite different, or they may vanish.", "r²SCAN puts the filled 5f levels of neptunium too high and the empty ones too low, so the real gap may be much wider than r²SCAN's, as it was by 1.5 to 2 eV in our tests of three dioxides.", "With spin–orbit coupling a gap in r²SCAN is usually too narrow, so it needn't be nearer the real one than the gap without.", "r²SCAN can choose the wrong magnetic order, or give one to a crystal that really has none."], "caution": "Some of these results are doubtful; see the notes after them.", "structure": {"cell": {"a": 7.374, "c": 19.748}, "sites": [["Rb", "9d", 0.5, 0, 0.5], ["La", "9e", 0.5, 0, 0], ["Np", "3a", 0, 0, 0], ["O", "6c", 0, 0, 0.2742], ["O", "18h", 0.1546, 0.8454, 0.0563]], "relaxed_in": "r²SCAN", "starting_structure": "a calculated one from the Alexandria database"}, "values": {"refractive_index_at_long_wavelengths": 1.8, "electronic_permittivity": 3.23, "refractive_index_at_589_nm": 1.83, "refractive_index_at_589_nm_by_polarisation": {"across c": 1.87, "along c": 1.75}, "birefringence_at_long_wavelengths": 0.11, "birefringence_at_589_nm": 0.119, "abbe_number": 34, "onset_of_direct_absorption_at_1_per_μm_eV": 3.33, "onset_above_band_gap_eV": 0.2, "onset_of_direct_absorption_at_10_per_μm_eV": 6.14, "direct_absorption_at_589_nm_per_μm": 0, "efficiency_of_an_ideal_solar_cell_0.5_μm_thick_by_direct_absorption_percent": 1.6}, "ground_state": {"method": "r²SCAN", "program": "dft", "energy_above_hull_meV_per_atom": 28, "magnetic_order": "ferromagnetic", "kind_of_order_is_decided_in_this_method": false}, "notes_on_the_results": {"notes": ["Every transition is moved up by 1.80 eV, which makes the least direct gap 3.13 eV, as in HSE06. That is also its band gap.", "The transition across r²SCAN's least direct gap, at the zone-boundary point k = (0.5, 0, 0.5), is forbidden or nearly so: its Kane energy 2|p|²/m is under 0.01 eV. No transition at that point up to 3.0 eV higher has a mean Kane energy of 1 eV.", "Some polarisation reaches 1 per μm at 3.18 eV, but from 3.45 to 3.68 eV none does, and only at 3.70 eV do they all. By axis, it is first reached at 3.70 eV across c and 3.18 eV along c. In between, the strongest absorption falls back to 0.33 per μm, at 3.61 eV.", "Up to 10 eV, the mean ε₂, smoothed by 0.1 eV, has peaks of 0.46 at 4.6 eV and 3.7 at 8.3 eV.", "Sunlight (AM1.5G) offers 1.2 mA/cm² above the band gap of 3.13 eV, of which a film 500 nm thick on a mirror, with no reflection at its front, absorbs 0.6. With only the radiative loss of a perfect absorber with that gap, a film's efficiency would be 1.6%. That is as uncertain as the absorption near the edge.", "The shift exceeds the gap that it corrects, so the strength of the absorption near the edge is uncertain. Where that absorption is strong, the index is uncertain too, even at long wavelengths. In a magnet one shift for all transitions is crude, and those within an ion's own shell, which colour many such crystals, are missing. With Np, spin–orbit coupling could lower the edge by anything from almost nothing to about 1.2 eV, and no value from this spectrum is corrected for that. If p, d or f levels of Np form a band edge, spin–orbit coupling mixes them, which can brighten a weak or forbidden transition, though not one that parity forbids, and can shrink the spread between polarisations. r²SCAN misplaces the f levels of La and Np, so the transitions from or to them are unreliable.", "A weaker band lies below the main absorption, and the onset at 1 per μm may be either's.", "The remaining notes are on the crystal's structure and ground state.", "The magnetic order is undecided, since the lowest states are too close to rank with confidence. The spins lie 7.4 Å or more apart and hardly couple, so they would be paramagnetic at all but the lowest temperatures.", "The gap depends on the order: in r²SCAN and on the same k-points, another state, with opposed spins and no net moment, has a gap that is 0.06 eV wider."]}, "run_times": {"this_property": ["HSE06 single point with band energies, 2 runs (15 atoms, 3×3×3 k-mesh, bands at 3 k-points, spin-polarised): 2.0 to 3.0 min each on 16 vCPUs.", "PBEsol+U single point, 2 runs (15 atoms, 2×2×2 k-mesh, spin-polarised): 11 to 14 s each on 4 vCPUs (Intel Xeon).", "PBEsol+U search for the lowest filling of the orbitals (15 atoms, 2×2×2 k-mesh, spin-polarised, light settings): 16 s on 4 vCPUs (Intel Xeon).", "r²SCAN single point with independent-particle optics (15 atoms, 128 k-points, 108 empty bands, k·p interpolation between the k-points, spin-polarised): 20 min on 4 vCPUs (Intel Xeon).", "r²SCAN single point with independent-particle optics (15 atoms, 128 k-points, 1 k-point for the optics, 70 empty bands, spin-polarised): 2.8 min on 16 vCPUs (Intel Xeon).", "Together these used 3.5 vCPU-hours."]}}